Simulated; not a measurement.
{"formula": "SrPtAl11", "space_group": "C2/m", "property": "plasma frequency and Fermi velocity", "method": {"name": "r²SCAN", "program": "The DFT code and BoltzTraP2 26.3.1", "known_error": "In our tests on 28 metals, its plasma frequencies missed the measured ones by 13% in the median and were mostly too high, most of all in the magnets Fe and FeSn, at 1.7 and 2.6 times the measured."}, "notes": ["BoltzTraP2 interpolated the bands from 5392 irreducible k-points. The sums over the Fermi surface are at 300 K, without spin–orbit coupling. The plasma frequency is Drude's, unscreened. All electrons are taken to have one mean free path λ, which isn't calculated. Correlations that make electrons heavier are left out."], "structure": {"cell": {"a": 5.208, "b": 12.859, "c": 7.242, "beta": 109.73}, "sites": [["Sr", "2a", 0, 0, 0], ["Pt", "2d", 0, 0.5, 0.5], ["Al", "2c", 0, 0, 0.5], ["Al", "4e", 0.25, 0.25, 0], ["Al", "8j", 0.1116, 0.3883, 0.2324], ["Al", "8j", 0.172, 0.1775, 0.3569]], "relaxed_in": "r²SCAN", "starting_structure": "a calculated one from the Alexandria database"}, "values": {"plasma_frequency_eV": 6.0, "rms_fermi_velocity_1e5_m_per_s": 8.48, "resistivity_times_mean_free_path_1e-16_ohm_m2": 12.5, "lowest_plasma_frequency_eV": 4.85, "highest_plasma_frequency_eV": 7.18, "resistivity_times_mean_free_path_along_best_axis_1e-16_ohm_m2": 9.05, "resistivity_times_mean_free_path_along_worst_axis_1e-16_ohm_m2": 17.2}, "ground_state": {"method": "r²SCAN", "program": "dft", "energy_above_hull_meV_per_atom": 78, "magnetic_order": "none"}, "notes_on_the_results": {"notes": ["The plasma frequency is 7.18 eV at 13° from the normal to the ab plane, 5.73 at 13° from a and 4.85 along b, with a root mean square of 6.00. On their own k-mesh, these sums have 0.34 states per eV and atom at the Fermi level.", "The resistivity times λ is 9.05 × 10⁻¹⁶ Ω m² at 14° from the normal to the ab plane, 13.8 at 14° from a and 17.2 along b, with a harmonic mean of 12.5."]}, "run_times": {"this_property": ["r²SCAN single point with band energies, 12 runs (13 atoms, 240 k-points): from 9 s (bands at 114 k-points) to 39 s (bands at 1,797 k-points) on 16 vCPUs (AMD EPYC), summing to 3.9 min.", "BoltzTraP2, band interpolation and Boltzmann transport, 4 runs (13 atoms, 7 bands): from 7 s (114 irreducible k-points) to 24 s (1,958 irreducible k-points) on 4 vCPUs, summing to 51 s.", "BoltzTraP2, band interpolation and Boltzmann transport (13 atoms, 7 bands, 5,392 irreducible k-points): 95 s on 32 vCPUs (AMD EPYC).", "Together these used 1.9 vCPU-hours."]}}